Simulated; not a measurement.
{"series": "Guests making the same hops into vacancies of amorphous Ru₈₀P₂₀: hop 4, between sites of Ru", "what_changes": "the guest", "about": "These values are gathered from the members' own records, and the series may have further members that aren't given here. A pair of members is compared in the methods that have both. The methods disagree on it if two put it in opposite orders, each by more than any stated margin, and it's otherwise too close to tell if one is within that margin. Signs are counted likewise. A percentage is null where the mean size is within the margin. Agreement between methods doesn't show that they're right.", "quantities": [{"quantity": "the energy of putting the guest on that site, against both elements, in eV", "methods_and_checks": ["Plane-wave PAW DFT, on paths that a learned potential proposed, in cells of 100 to 120 atoms that learned potentials quenched. The other methods are single points on them, and PBEsol's and RPBE's are scaled to their own volumes. This missed its check. In 16 cases in Pd–Cu–Si and Fe–Ni–B glasses, changes between guests in the main method's mean activation over the host's own atom were set against those in measured activation energies of diffusion (as tabulated by Faupel et al., Rev. Mod. Phys., 2003). They were off by a mean of 0.92 eV, or 105% of their measured size, and 20 of the 45 over 0.3 eV had the right sign. No barrier, binding, substitution energy or vacancy's energy was checked by itself. Sites differ, and one guest's barriers in one host scatter by a median 60% of their mean."], "members": [{"member": "Li", "r²SCAN": 0.01, "PBEsol": 0.1, "RPBE": 0.01}, {"member": "Be", "r²SCAN": -0.52, "PBEsol": -0.52, "RPBE": -0.52}, {"member": "B", "r²SCAN": -0.28, "PBEsol": -0.28, "RPBE": -0.25}, {"member": "Na", "r²SCAN": 1.94, "PBEsol": 2.24, "RPBE": 2.11}, {"member": "Mg", "r²SCAN": 0.13, "PBEsol": 0.24, "RPBE": 0.16}, {"member": "Al", "r²SCAN": -1.11, "PBEsol": -1.04, "RPBE": -1.05}, {"member": "Si", "r²SCAN": -1.16, "PBEsol": -1.32, "RPBE": -1.12}, {"member": "P", "r²SCAN": -1.11, "PBEsol": -1.18, "RPBE": -0.97}, {"member": "K", "r²SCAN": 4.67, "PBEsol": 4.82, "RPBE": 4.89}, {"member": "Ti", "r²SCAN": -1.73, "PBEsol": -1.65, "RPBE": -1.55}, {"member": "V", "r²SCAN": -1.1, "PBEsol": -1.04, "RPBE": -0.99}, {"member": "Cr"}, {"member": "Mn"}, {"member": "Fe"}, {"member": "Co"}, {"member": "Ni"}, {"member": "Cu", "r²SCAN": 0.3, "PBEsol": 0.31, "RPBE": 0.33}, {"member": "Zn", "r²SCAN": 0.0, "PBEsol": 0.05, "RPBE": 0.08}, {"member": "Ga", "r²SCAN": -0.51, "PBEsol": -0.52, "RPBE": -0.42}, {"member": "Ge", "r²SCAN": -0.33, "PBEsol": -0.5, "RPBE": -0.32}, {"member": "Y", "r²SCAN": -0.07, "PBEsol": -0.02, "RPBE": -0.02}, {"member": "Zr", "r²SCAN": -1.26, "PBEsol": -1.16, "RPBE": -1.14}, {"member": "Nb", "r²SCAN": -0.98, "PBEsol": -0.88, "RPBE": -0.88}, {"member": "Mo", "r²SCAN": -0.24, "PBEsol": -0.24, "RPBE": -0.23}, {"member": "Rh", "r²SCAN": -0.26, "PBEsol": -0.27, "RPBE": -0.23}, {"member": "Pd", "r²SCAN": 0.17, "PBEsol": 0.08, "RPBE": 0.18}, {"member": "Ag", "r²SCAN": 1.52, "PBEsol": 1.4, "RPBE": 1.5}, {"member": "In", "r²SCAN": 0.81, "PBEsol": 0.87, "RPBE": 0.99}, {"member": "Sn", "r²SCAN": 0.53, "PBEsol": 0.52, "RPBE": 0.59}, {"member": "Sb", "r²SCAN": 0.67, "PBEsol": 0.54, "RPBE": 0.68}, {"member": "Hf", "r²SCAN": -1.35, "PBEsol": -1.23, "RPBE": -1.18}, {"member": "Ta", "r²SCAN": -1.06, "PBEsol": -0.98, "RPBE": -0.96}, {"member": "W", "r²SCAN": -0.1, "PBEsol": -0.17, "RPBE": -0.13}, {"member": "Re", "r²SCAN": 0.08, "PBEsol": 0.09, "RPBE": 0.09}, {"member": "Pt", "r²SCAN": -0.16, "PBEsol": -0.17, "RPBE": -0.12}, {"member": "Au", "r²SCAN": 1.09, "PBEsol": 0.96, "RPBE": 1.06}, {"member": "Bi", "r²SCAN": 2.15, "PBEsol": 1.95, "RPBE": 2.08}]}, {"quantity": "the guest's binding to the vacancy, positive where they attract, in eV", "methods_and_checks": ["Plane-wave PAW DFT, on paths that a learned potential proposed, in cells of 100 to 120 atoms that learned potentials quenched. The other methods are single points on them, and PBEsol's and RPBE's are scaled to their own volumes. This missed its check. In 16 cases in Pd–Cu–Si and Fe–Ni–B glasses, changes between guests in the main method's mean activation over the host's own atom were set against those in measured activation energies of diffusion (as tabulated by Faupel et al., Rev. Mod. Phys., 2003). They were off by a mean of 0.92 eV, or 105% of their measured size, and 20 of the 45 over 0.3 eV had the right sign. No barrier, binding, substitution energy or vacancy's energy was checked by itself. Sites differ, and one guest's barriers in one host scatter by a median 60% of their mean."], "members": [{"member": "Li", "note": "The pair falls from its start with hardly any barrier, so that is no resting place."}, {"member": "Be", "r²SCAN": -0.15, "PBEsol": -0.14, "RPBE": -0.14}, {"member": "B", "r²SCAN": -0.01, "PBEsol": 0.01, "RPBE": 0.0}, {"member": "Na", "note": "The guest's places with and without the vacancy are 2.4 Å apart, so the difference between two sites would count as binding."}, {"member": "Mg", "note": "The pair falls from its start with hardly any barrier, so that is no resting place."}, {"member": "Al", "r²SCAN": 0.03, "PBEsol": 0.1, "RPBE": 0.04}, {"member": "Si", "r²SCAN": 0.05, "PBEsol": 0.1, "RPBE": 0.05}, {"member": "P", "r²SCAN": 0.15, "PBEsol": 0.24, "RPBE": 0.15}, {"member": "K", "note": "The guest's places with and without the vacancy are 2.1 Å apart, so the difference between two sites would count as binding."}, {"member": "Ti", "r²SCAN": 0.2, "PBEsol": 0.21, "RPBE": 0.18}, {"member": "V", "r²SCAN": 0.1, "PBEsol": 0.1, "RPBE": 0.08}, {"member": "Cr"}, {"member": "Mn"}, {"member": "Fe"}, {"member": "Co"}, {"member": "Ni"}, {"member": "Cu", "r²SCAN": -0.1, "PBEsol": -0.07, "RPBE": -0.07}, {"member": "Zn", "r²SCAN": 0.04, "PBEsol": 0.08, "RPBE": 0.07}, {"member": "Ga", "r²SCAN": 0.08, "PBEsol": 0.14, "RPBE": 0.11}, {"member": "Ge", "r²SCAN": 0.17, "PBEsol": 0.23, "RPBE": 0.18}, {"member": "Y", "note": "The pair falls from its start with hardly any barrier, so that is no resting place."}, {"member": "Zr", "note": "The pair falls from its start with hardly any barrier, so that is no resting place."}, {"member": "Nb", "r²SCAN": 0.21, "PBEsol": 0.17, "RPBE": 0.16}, {"member": "Mo", "r²SCAN": 0.22, "PBEsol": 0.28, "RPBE": 0.2}, {"member": "Rh", "r²SCAN": -0.01, "PBEsol": -0.02, "RPBE": 0.0}, {"member": "Pd", "r²SCAN": 0.06, "PBEsol": 0.06, "RPBE": 0.07}, {"member": "Ag", "r²SCAN": 0.25, "PBEsol": 0.29, "RPBE": 0.25}, {"member": "In", "note": "The pair falls from its start with hardly any barrier, so that is no resting place."}, {"member": "Sn", "note": "The pair falls from its start with hardly any barrier, so that is no resting place."}, {"member": "Sb", "r²SCAN": 0.6, "PBEsol": 0.64, "RPBE": 0.58}, {"member": "Hf", "r²SCAN": 0.41, "PBEsol": 0.5, "RPBE": 0.39}, {"member": "Ta", "r²SCAN": 0.18, "PBEsol": 0.12, "RPBE": 0.13}, {"member": "W", "r²SCAN": 0.17, "PBEsol": 0.19, "RPBE": 0.14}, {"member": "Re", "r²SCAN": 0.12, "PBEsol": 0.17, "RPBE": 0.11}, {"member": "Pt", "r²SCAN": 0.08, "PBEsol": 0.08, "RPBE": 0.09}, {"member": "Au", "r²SCAN": 0.25, "PBEsol": 0.28, "RPBE": 0.25}, {"member": "Bi", "note": "Its record lists a doubt.", "r²SCAN": 0.86, "PBEsol": 0.88, "RPBE": 0.83}]}, {"quantity": "the hop's barrier, in eV", "methods_and_checks": ["Plane-wave PAW DFT, on paths that a learned potential proposed, in cells of 100 to 120 atoms that learned potentials quenched. The other methods are single points on them, and PBEsol's and RPBE's are scaled to their own volumes. This missed its check. In 16 cases in Pd–Cu–Si and Fe–Ni–B glasses, changes between guests in the main method's mean activation over the host's own atom were set against those in measured activation energies of diffusion (as tabulated by Faupel et al., Rev. Mod. Phys., 2003). They were off by a mean of 0.92 eV, or 105% of their measured size, and 20 of the 45 over 0.3 eV had the right sign. No barrier, binding, substitution energy or vacancy's energy was checked by itself. Sites differ, and one guest's barriers in one host scatter by a median 60% of their mean."], "members": [{"member": "Li", "note": "The guest hardly rests at its start, as its path rises by under 0.05 eV, on the band or in the single points."}, {"member": "Be", "r²SCAN": 0.21, "PBEsol": 0.19, "RPBE": 0.23}, {"member": "B", "r²SCAN": 0.78, "PBEsol": 0.69, "RPBE": 0.72}, {"member": "Na", "note": "From both sites the guest relaxed to within 1 Å of one place, so it makes no hop between them."}, {"member": "Mg", "note": "The guest hardly rests at its start, as its path rises by under 0.05 eV, on the band or in the single points."}, {"member": "Al", "r²SCAN": 0.36, "PBEsol": 0.3, "RPBE": 0.36}, {"member": "Si", "r²SCAN": 0.35, "PBEsol": 0.28, "RPBE": 0.33}, {"member": "P", "r²SCAN": 0.43, "PBEsol": 0.32, "RPBE": 0.37}, {"member": "K", "note": "From both sites the guest relaxed to within 1 Å of one place, so it makes no hop between them."}, {"member": "Ti", "r²SCAN": 0.31, "PBEsol": 0.26, "RPBE": 0.31}, {"member": "V", "r²SCAN": 0.58, "PBEsol": 0.49, "RPBE": 0.55}, {"member": "Cr"}, {"member": "Mn"}, {"member": "Fe"}, {"member": "Co"}, {"member": "Ni"}, {"member": "Cu", "r²SCAN": 0.31, "PBEsol": 0.28, "RPBE": 0.3}, {"member": "Zn", "r²SCAN": 0.18, "PBEsol": 0.14, "RPBE": 0.16}, {"member": "Ga", "r²SCAN": 0.17, "PBEsol": 0.12, "RPBE": 0.15}, {"member": "Ge", "r²SCAN": 0.24, "PBEsol": 0.18, "RPBE": 0.21}, {"member": "Y", "note": "The guest hardly rests at its start, as its path rises by under 0.05 eV, on the band or in the single points."}, {"member": "Zr", "note": "The guest hardly rests at its start, as its path rises by under 0.05 eV, on the band or in the single points."}, {"member": "Nb", "r²SCAN": 0.42, "PBEsol": 0.25, "RPBE": 0.39}, {"member": "Mo", "r²SCAN": 0.85, "PBEsol": 0.75, "RPBE": 0.8}, {"member": "Ru", "r²SCAN": 1.0, "PBEsol": 0.92, "RPBE": 0.97}, {"member": "Rh", "r²SCAN": 0.89, "PBEsol": 0.82, "RPBE": 0.87}, {"member": "Pd", "r²SCAN": 0.67, "PBEsol": 0.65, "RPBE": 0.66}, {"member": "Ag", "r²SCAN": 0.29, "PBEsol": 0.31, "RPBE": 0.27}, {"member": "In", "note": "The guest hardly rests at its start, as its path rises by under 0.05 eV, on the band or in the single points."}, {"member": "Sn", "note": "The guest hardly rests at its start, as its path rises by under 0.05 eV, on the band or in the single points."}, {"member": "Sb", "r²SCAN": 0.29, "PBEsol": 0.21, "RPBE": 0.26}, {"member": "Hf", "r²SCAN": 0.26, "PBEsol": 0.24, "RPBE": 0.26}, {"member": "Ta", "r²SCAN": 0.52, "PBEsol": 0.33, "RPBE": 0.47}, {"member": "W", "r²SCAN": 0.9, "PBEsol": 0.79, "RPBE": 0.84}, {"member": "Re", "r²SCAN": 1.12, "PBEsol": 1.01, "RPBE": 1.06}, {"member": "Pt", "r²SCAN": 0.9, "PBEsol": 0.84, "RPBE": 0.87}, {"member": "Au", "r²SCAN": 0.46, "PBEsol": 0.44, "RPBE": 0.41}, {"member": "Bi", "note": "Its record lists a doubt.", "r²SCAN": 0.19, "PBEsol": 0.12, "RPBE": 0.18}]}, {"quantity": "the energy of forming the vacancy beside the guest and making the hop, over that for the host's own atom, in eV", "methods_and_checks": ["Plane-wave PAW DFT, on paths that a learned potential proposed, in cells of 100 to 120 atoms that learned potentials quenched. The other methods are single points on them, and PBEsol's and RPBE's are scaled to their own volumes. This missed its check. In 16 cases in Pd–Cu–Si and Fe–Ni–B glasses, changes between guests in the main method's mean activation over the host's own atom were set against those in measured activation energies of diffusion (as tabulated by Faupel et al., Rev. Mod. Phys., 2003). They were off by a mean of 0.92 eV, or 105% of their measured size, and 20 of the 45 over 0.3 eV had the right sign. No barrier, binding, substitution energy or vacancy's energy was checked by itself. Sites differ, and one guest's barriers in one host scatter by a median 60% of their mean."], "members": [{"member": "Li", "note": "The guest hardly rests at its start, as its path rises by under 0.05 eV, on the band or in the single points."}, {"member": "Be", "r²SCAN": -0.63, "PBEsol": -0.59, "RPBE": -0.59}, {"member": "B", "r²SCAN": -0.21, "PBEsol": -0.24, "RPBE": -0.25}, {"member": "Na", "note": "From both sites the guest relaxed to within 1 Å of one place, so it makes no hop between them."}, {"member": "Mg", "note": "The guest hardly rests at its start, as its path rises by under 0.05 eV, on the band or in the single points."}, {"member": "Al", "r²SCAN": -0.67, "PBEsol": -0.72, "RPBE": -0.64}, {"member": "Si", "r²SCAN": -0.69, "PBEsol": -0.73, "RPBE": -0.69}, {"member": "P", "r²SCAN": -0.71, "PBEsol": -0.83, "RPBE": -0.75}, {"member": "K", "note": "From both sites the guest relaxed to within 1 Å of one place, so it makes no hop between them."}, {"member": "Ti", "r²SCAN": -0.88, "PBEsol": -0.87, "RPBE": -0.84}, {"member": "V", "r²SCAN": -0.51, "PBEsol": -0.52, "RPBE": -0.5}, {"member": "Cr"}, {"member": "Mn"}, {"member": "Fe"}, {"member": "Co"}, {"member": "Ni"}, {"member": "Cu", "r²SCAN": -0.58, "PBEsol": -0.57, "RPBE": -0.6}, {"member": "Zn", "r²SCAN": -0.86, "PBEsol": -0.86, "RPBE": -0.87}, {"member": "Ga", "r²SCAN": -0.91, "PBEsol": -0.94, "RPBE": -0.93}, {"member": "Ge", "r²SCAN": -0.93, "PBEsol": -0.97, "RPBE": -0.94}, {"member": "Y", "note": "The guest hardly rests at its start, as its path rises by under 0.05 eV, on the band or in the single points."}, {"member": "Zr", "note": "The guest hardly rests at its start, as its path rises by under 0.05 eV, on the band or in the single points."}, {"member": "Nb", "r²SCAN": -0.78, "PBEsol": -0.83, "RPBE": -0.74}, {"member": "Mo", "r²SCAN": -0.37, "PBEsol": -0.45, "RPBE": -0.37}, {"member": "Rh", "r²SCAN": -0.09, "PBEsol": -0.08, "RPBE": -0.1}, {"member": "Pd", "r²SCAN": -0.38, "PBEsol": -0.33, "RPBE": -0.38}, {"member": "Ag", "r²SCAN": -0.95, "PBEsol": -0.89, "RPBE": -0.95}, {"member": "In", "note": "The guest hardly rests at its start, as its path rises by under 0.05 eV, on the band or in the single points."}, {"member": "Sn", "note": "The guest hardly rests at its start, as its path rises by under 0.05 eV, on the band or in the single points."}, {"member": "Sb", "r²SCAN": -1.31, "PBEsol": -1.35, "RPBE": -1.28}, {"member": "Hf", "r²SCAN": -1.15, "PBEsol": -1.17, "RPBE": -1.1}, {"member": "Ta", "r²SCAN": -0.66, "PBEsol": -0.71, "RPBE": -0.63}, {"member": "W", "r²SCAN": -0.27, "PBEsol": -0.32, "RPBE": -0.26}, {"member": "Re", "r²SCAN": 0.0, "PBEsol": -0.08, "RPBE": -0.01}, {"member": "Pt", "r²SCAN": -0.18, "PBEsol": -0.16, "RPBE": -0.19}, {"member": "Au", "r²SCAN": -0.79, "PBEsol": -0.75, "RPBE": -0.81}, {"member": "Bi", "note": "Its record lists a doubt.", "r²SCAN": -1.67, "PBEsol": -1.68, "RPBE": -1.62}]}]}